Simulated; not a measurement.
{"film": "amorphous InGaZnO₄ of low density (5.53 g/cm³)", "defect": "one added H", "method": "Plane-wave PAW DFT in VASP 6.6.1, with the potentials In_d, Ga_d_GW, Zn, O and H, at 450 eV, in a periodic amorphous cell of about 72 metal atoms, made self-consistent at the one k-point (¼, ¼, ¼). Each run begins with a rough one in PBEsol, which in a charged cell gives a BRMIX warning, as it starts from neutral atoms. Every run is a single point at a structure that r²SCAN relaxed in our DFT code, in a cell that a learned potential had quenched. A defect's structure is a minimum from a search about one site. It needn't be the lowest there, nor its charge the stable one. The cell has one defect for about 100 O, and a uniform background cancels any charge. Its O are matched to the perfect film's by the least movement, which also names any vacant site, and a distance from the defect is from the nearest of that site and its H. r²SCAN and LAK are meta-GGAs, and HSE06 is a screened hybrid. A shift is a core electron's binding energy, as XPS sees it, less its element's mean in the perfect cell. An initial-state shift has no hole, and is that of the depth of r²SCAN's 1s level, for the metals too. A shift with the hole comes from the cost in total energy of taking an electron from one atom's O 1s, In 3d, Ga 2p or Zn 2p shell and out of the cell, while the valence electrons relax, without spin, and the atoms and the other core electrons are held. That cost less the 1s level's depth is set against its mean over eight O, or two atoms of that metal, drawn at random from the perfect cell, and the difference is added to the initial-state shift. A defect's cell is aligned with the perfect one on the levels of the half of the atoms that lie furthest from the defect. The atoms described are any hydroxyl's O, the nearest metal to any H on metal and, where electrons are trapped, the nearby metal or pair of metals whose spheres gain most s electrons in r²SCAN. Beside an H, those must also match the metals that hold the electrons in our DFT code. If that leaves no O or no metal, the most changed one is added, which is that within 4 Å whose 1s level the defect moves most, up or down. In, Ga and Zn count as bonded to O within 2.65, 2.35 and 2.5 Å, and to H within 2.45, 2.2 and 2.25, and H to O within 1.3.", "film's_making": "The film is modelled by 8 cubic, periodic and stoichiometric cells of 168 atoms, with no surface and no hydrogen of their own. A learned potential cooled each from a melt, at 10 K/ps from 1,900 to 700 K, in a swollen box that it then released, which left it less dense, with wider voids. r²SCAN relaxed the cells to zero pressure, though a cube keeps a shear stress of about 1 GPa, and aged them: it put a vacancy (neutral, and +2) or a proton at each O, or a hydride beside each metal atom, relaxed, undid that and relaxed again, and kept any form that was over 0.04 eV lower with no O–O or metal–metal bond. A wider search can still find lower ones. A sputtered or ALD film isn't made so, and its structure may differ.", "known_errors": "An initial-state shift can have the wrong sign beside a defect: in our first 450 or so defects, r²SCAN's hole added 0.4 to 1.0 eV at a hydroxyl, and took 0.3 to 1.0 eV from a metal with trapped electrons, 0.2 ± 0.1 from a hydride's metal and 0.1 ± 0.2 from an O beside a vacancy. Beside a charged defect that was alone, with no free carriers, the shifts would be roughly 0.2 eV higher for each positive charge and lower for each negative one, which can be 100% of them, and that isn't added. The few drawn atoms leave the zero of the shifts with a hole unsure by about 0.04 eV, or 8% of a shift of 0.5 eV. In five defects' cells, a cutoff of 600 eV or four k-points moved r²SCAN's shifts by at most 0.01 eV, or 2% of their mean size. Between gases, such shifts were within about 5% of those of PySCF with all electrons, though each metal had only two or three gases. No larger cell was tried, and no second code has repeated a film.", "lab_check": "Against hydroxyls' measured O 1s shifts in eight crystalline hydroxides and oxyhydroxides, r²SCAN's were 14% (0.16 eV) off on average, mostly too small, which passes our bar of 25%. LAK's and HSE06's were 12% off. In amorphous InGaZnO₄, ZnGa₂O₄ and ZnAl₂O₄, seven separations of O 1s from a metal's line, less the same in that metal's own oxide, were 92% (0.23 eV) off in r²SCAN, which misses that bar, though the sources themselves scatter by 0.1 to 0.3 eV. The shifts of metal–metal bonds in GaSe and InSe had the right sign and were 33% too small, but are too few for a test. No shift at a vacancy or a hydride was checked.", "series": "XPS shifts: added H atoms in amorphous InGaZnO₄ of low density (5.53 g/cm³)", "cell": {"name": "cell 7, site 136", "atoms_with_no_defect": "In24 Ga24 Zn24 O96", "side_Å": 13.14, "film's_density_g/cm³": 5.53}, "charge": "+1", "hydrogen_is": "a hydroxyl", "atoms_within_4_Å_of_the_defect_or_described_below,_by_their_numbers_in_this_cell,_xyz_in_Å": "H 168: 0.00 0.00 0.00; O 128: -0.49 -0.74 -0.42; O 153: 0.21 1.97 0.52; Ga 41: -1.04 0.07 -2.20; In 16: -1.69 -1.86 0.87; Ga 31: -1.56 2.28 0.17; O 109: -1.99 1.43 -1.41; Zn 54: 0.83 1.47 2.32; O 158: 0.54 -0.37 -2.98; O 154: 2.15 0.14 2.22; O 136: -2.58 1.30 1.39; O 115: 2.66 1.15 -1.40; In 14: 2.27 2.63 0.04; Zn 66: 0.82 -2.17 -2.59; Zn 48: 3.41 -0.68 -1.04; Zn 56: 1.73 1.05 -3.17; O 167: 2.02 -3.00 1.08; Ga 45: 2.85 -1.54 2.08; O 144: 2.47 -2.44 -1.69; O 122: -2.67 -2.85 -0.71; O 119: -2.10 -1.01 -3.22", "atoms": [{"line": "O 1s of atom 128", "is": "a hydroxyl's O", "neighbours_(and_how_many_O_each_metal_has)": "Ga at 2.03 Å (5 O), In at 2.08 Å (4 O); H at 0.981 Å", "from_the_defect_Å": 0.98, "in_the_perfect_film": "Ga at 1.88 Å (4 O), In at 2.01 Å (4 O), Zn at 2.05 Å (4 O)", "moved_from_there_Å": 0.49, "initial-state_shift_in_r²SCAN_eV": 1.32, "of_which_the_change_from_the_perfect_film_eV": 1.33, "shift_with_the_hole_eV": {"r²SCAN": 2.01, "LAK": 2.15, "HSE06": 2.08}}, {"line": "Zn 2p of atom 66", "is": "the most changed metal within 4 Å", "neighbours": "O at 1.86, 1.88 and 1.89 Å; nearest metal Ga at 2.94 Å", "from_the_defect_Å": 3.48, "in_the_perfect_film": "O at 1.91, 1.92, 1.96 and 2.05 Å; nearest metal Ga at 2.63 Å", "moved_from_there_Å": 0.51, "initial-state_shift_in_r²SCAN_eV": 0.56, "of_which_the_change_from_the_perfect_film_eV": 0.69, "shift_with_the_hole_eV": {"r²SCAN": 0.46, "LAK": 0.43, "HSE06": 0.49}}], "other_atoms_within_4_Å": {"columns": "the atom (and its neighbours), its distance from the defect in Å, its initial-state shift in r²SCAN, and the change in that from the perfect film, in eV", "rows": ["O 153 (InGaZn) 2.05 0.04 0.12", "Ga 41 (5 O, was 4 O) 2.44 0.34 0.50", "In 16 (4 O) 2.66 0.60 0.35", "Ga 31 (4 O) 2.77 0.14 0.10", "O 109 (Ga3) 2.83 0.37 -0.03", "Zn 54 (4 O) 2.87 0.07 -0.06", "O 158 (GaZn2) 3.05 0.06 0.42", "O 154 (GaZn2) 3.10 -0.77 -0.30", "O 136 (InGaZn) 3.21 0.08 0.02", "O 115 (In2Zn2) 3.22 0.12 -0.02", "In 14 (5 O) 3.47 0.22 -0.04", "Zn 48 (4 O) 3.63 -0.07 -0.21", "Zn 56 (4 O) 3.76 0.06 -0.01", "O 167 (Ga3) 3.78 0.18 -0.23", "Ga 45 (5 O) 3.85 -0.59 -0.43", "O 144 (InGaZn2) 3.86 0.40 -0.11", "O 122 (In4) 3.97 0.15 0.08", "O 119 (In2Ga) 3.97 -0.13 0.18"]}, "initial-state_shifts_in_r²SCAN_of_the_cell's_95_O_other_than_a_hydroxyl's": {"mean_change_from_the_perfect_film_of_the_10_within_4_Å_eV": 0.01, "greatest_eV": {"here": 0.76, "at_the_same_sites_in_the_perfect_film": 0.65}, "number_over_+0.8_eV": {"here": 0, "at_the_same_sites_in_the_perfect_film": 0}}, "rough_addition_to_the_shifts_beside_the_defect_if_it_were_alone,_with_no_background_or_free_carriers,_as_a_point_charge_in_the_film's_calculated_static_permittivity_eV": 0.23, "mean_seconds_for_one_hole_on_16_vCPUs,_with_the_last_two_starting_from_r²SCAN's_orbitals": {"the start in PBEsol": 304, "r²SCAN": 536, "LAK": 644, "HSE06": 2984}, "run_times": ["r²SCAN ground state, with core levels and field gradients, in VASP, 2 runs (168 to 169 atoms): 681 to 767 s each on 16 vCPUs (Intel Xeon).", "single points with a core hole in r²SCAN, then LAK, then HSE06, in VASP, 2 runs (169 atoms): 4,286 to 4,653 s each on 16 vCPUs (AMD EPYC).", "LAK ground state, with core levels and field gradients, in VASP (169 atoms): 838 s on 16 vCPUs (AMD EPYC).", "HSE06 ground state, with core levels and field gradients, in VASP (169 atoms): 3,075 s on 16 vCPUs (Intel Xeon)."]}